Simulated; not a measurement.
{"formula": "Ba3Ag2Sn2", "space_group": "C2/m", "property": "Bader charges", "method": {"name": "r²SCAN, with Bader's analysis of the density", "program": "our DFT code", "known_error": "In our tests on over 100 crystals, our DFT code's and VASP's mean charges of an element differed by 0.01 e in the median, and by about 0.3 e at most, in perchlorates, where our DFT code's match a calculation with all the electrons."}, "notes": ["Sites are numbered by element in the order of the structure's list, and are given only where an element's atoms differ by 0.05 e or more.", "A Bader charge is not an oxidation state: in a salt it's usually smaller, and in an alloy it also counts how the atoms share the space.", "Our own script averages the atoms' charges, and gives any maximum of the density on a bond between two like atoms of a non-metal or metalloid to those atoms.", "Electrons between the atoms, as in an electride, count as an atom's unless the density has a maximum there.", "The values leave out spin–orbit coupling."], "structure": {"cell": {"a": 12.571, "b": 5.027, "c": 8.403, "beta": 109.67}, "sites": [["Ba", "2a", 0, 0, 0], ["Ba", "4i", 0.1783, 0, 0.6437], ["Ag", "4i", 0.3091, 0, 0.0703], ["Sn", "4i", 0.4729, 0, 0.6574]], "relaxed_in": "r²SCAN", "starting_structure": "a calculated one from the Alexandria database"}, "values": {"mean_charges_e": {"Ba": 1.23, "Ag": -0.66, "Sn": -1.18}, "charges_of_unlike_sites_e": {"Ba1": 1.29, "Ba2": 1.2}, "mean_basin_volumes_Å3": {"Ba": 31.3, "Ag": 31.7, "Sn": 46.3}}, "ground_state": {"method": "r²SCAN", "program": "our DFT code", "energy_above_hull_meV_per_atom": 52, "magnetic_order": "none"}, "run_times": {"this_property": ["Our DFT code, r²SCAN single point with Bader charges (7 atoms, 392 k-points): 15 s on 16 vCPUs (Intel Xeon)."]}}